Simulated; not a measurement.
{"formula": "MgGa2O4", "space_group": "Cm", "property": "electric field gradients and quadrupole couplings", "method": {"name": "r²SCAN", "program": "dft", "known_error": "In our tests on 74 crystals, 83 quadrupole couplings of various elements lay typically 10% from the measured ones, and within 25% four times in five, though small ones can be far off."}, "notes": ["The gradients are for atoms at rest. Vzz is the tensor's principal value of largest size. A coupling is the size of eQVzz/h, for the isotope's tabulated quadrupole moment Q (Stone, IAEA, INDC(NDS)-0833, 2021). A site's number counts its element's sites in the structure's order.", "The remaining notes are on the crystal's structure and ground state.", "The gap in r²SCAN is typically 20 to 30% too narrow, by our tests."], "caution": "Some of these results are doubtful; see the notes after them.", "values": {"sites": {"Mg1": {"Vzz_1e21_V_per_m2": -0.189, "asymmetry": 0.45, "isotope": "25Mg", "quadrupole_coupling_size_MHz": 0.91, "highest_NQR_line_MHz": 0.263}, "Mg2": {"Vzz_1e21_V_per_m2": -0.3, "asymmetry": 0.88, "isotope": "25Mg", "quadrupole_coupling_size_MHz": 1.43, "highest_NQR_line_MHz": 0.385}, "Mg3": {"Vzz_1e21_V_per_m2": 0.62, "asymmetry": 0.72, "isotope": "25Mg", "quadrupole_coupling_size_MHz": 2.97, "highest_NQR_line_MHz": 0.824}, "Mg4": {"Vzz_1e21_V_per_m2": -0.23, "asymmetry": 0.86, "isotope": "25Mg", "quadrupole_coupling_size_MHz": 1.13, "highest_NQR_line_MHz": 0.306}, "Mg5": {"Vzz_1e21_V_per_m2": 0.53, "asymmetry": 0.68, "isotope": "25Mg", "quadrupole_coupling_size_MHz": 2.57, "highest_NQR_line_MHz": 0.716}, "Mg6": {"Vzz_1e21_V_per_m2": 0.62, "asymmetry": 0.57, "isotope": "25Mg", "quadrupole_coupling_size_MHz": 2.99, "highest_NQR_line_MHz": 0.85}, "Mg7": {"Vzz_1e21_V_per_m2": 0.79, "asymmetry": 0.15, "isotope": "25Mg", "quadrupole_coupling_size_MHz": 3.79, "highest_NQR_line_MHz": 1.13}, "Mg8": {"Vzz_1e21_V_per_m2": -0.31, "asymmetry": 0.01, "isotope": "25Mg", "quadrupole_coupling_size_MHz": 1.48, "highest_NQR_line_MHz": 0.443}, "Ga1": {"Vzz_1e21_V_per_m2": 2.2, "asymmetry": 0.87, "Vzz_axis": "at 84° to its shortest bond (to O)", "isotope": "69Ga", "quadrupole_coupling_size_MHz": 9.08, "highest_NQR_line_MHz": 5.08}, "Ga2": {"Vzz_1e21_V_per_m2": 2.27, "asymmetry": 0.58, "Vzz_axis": "towards a neighbouring O", "isotope": "69Ga", "quadrupole_coupling_size_MHz": 9.4, "highest_NQR_line_MHz": 4.96}, "Ga3": {"Vzz_1e21_V_per_m2": 1.65, "asymmetry": 0.7, "Vzz_axis": "at 82° to its shortest bond (to O)", "isotope": "69Ga", "quadrupole_coupling_size_MHz": 6.81, "highest_NQR_line_MHz": 3.67}, "Ga4": {"Vzz_1e21_V_per_m2": 2.05, "asymmetry": 0.35, "Vzz_axis": "towards a neighbouring O", "isotope": "69Ga", "quadrupole_coupling_size_MHz": 8.49, "highest_NQR_line_MHz": 4.33}, "Ga5": {"Vzz_1e21_V_per_m2": 2.75, "asymmetry": 0.29, "Vzz_axis": "at 86° to its shortest bond (to O)", "isotope": "69Ga", "quadrupole_coupling_size_MHz": 11.4, "highest_NQR_line_MHz": 5.77}, "Ga6": {"Vzz_1e21_V_per_m2": 1.85, "asymmetry": 0.08, "Vzz_axis": "towards a neighbouring O", "isotope": "69Ga", "quadrupole_coupling_size_MHz": 7.63, "highest_NQR_line_MHz": 3.82}, "Ga7": {"Vzz_1e21_V_per_m2": 2.79, "asymmetry": 0.72, "Vzz_axis": "at 79° to its shortest bond (to O)", "isotope": "69Ga", "quadrupole_coupling_size_MHz": 11.5, "highest_NQR_line_MHz": 6.24}, "Ga8": {"Vzz_1e21_V_per_m2": 2.63, "asymmetry": 0.4, "Vzz_axis": "towards a neighbouring O", "isotope": "69Ga", "quadrupole_coupling_size_MHz": 10.9, "highest_NQR_line_MHz": 5.58}, "Ga9": {"Vzz_1e21_V_per_m2": 3.14, "asymmetry": 0.35, "Vzz_axis": "towards a neighbouring O", "isotope": "69Ga", "quadrupole_coupling_size_MHz": 13.0, "highest_NQR_line_MHz": 6.61}, "Ga10": {"Vzz_1e21_V_per_m2": -3.42, "asymmetry": 0.11, "Vzz_axis": "towards a neighbouring O", "isotope": "69Ga", "quadrupole_coupling_size_MHz": 14.2, "highest_NQR_line_MHz": 7.09}, "Ga11": {"Vzz_1e21_V_per_m2": 3.94, "asymmetry": 0.6, "Vzz_axis": "towards a neighbouring O", "isotope": "69Ga", "quadrupole_coupling_size_MHz": 16.3, "highest_NQR_line_MHz": 8.6}, "Ga12": {"Vzz_1e21_V_per_m2": -4.5, "asymmetry": 0.57, "Vzz_axis": "towards a neighbouring O", "isotope": "69Ga", "quadrupole_coupling_size_MHz": 18.6, "highest_NQR_line_MHz": 9.78}, "O1": {"Vzz_1e21_V_per_m2": -1.38, "asymmetry": 0.12, "isotope": "17O", "quadrupole_coupling_size_MHz": 0.852, "highest_NQR_line_MHz": 0.255}, "O2": {"Vzz_1e21_V_per_m2": 6.8, "asymmetry": 0.91, "isotope": "17O", "quadrupole_coupling_size_MHz": 4.21, "highest_NQR_line_MHz": 1.13}, "O3": {"Vzz_1e21_V_per_m2": 6.79, "asymmetry": 0.86, "isotope": "17O", "quadrupole_coupling_size_MHz": 4.2, "highest_NQR_line_MHz": 1.14}, "O4": {"Vzz_1e21_V_per_m2": -5.11, "asymmetry": 0.46, "isotope": "17O", "quadrupole_coupling_size_MHz": 3.16, "highest_NQR_line_MHz": 0.913}, "O5": {"Vzz_1e21_V_per_m2": 7.45, "asymmetry": 0.74, "isotope": "17O", "quadrupole_coupling_size_MHz": 4.61, "highest_NQR_line_MHz": 1.27}, "O6": {"Vzz_1e21_V_per_m2": -6.15, "asymmetry": 0.97, "isotope": "17O", "quadrupole_coupling_size_MHz": 3.81, "highest_NQR_line_MHz": 1.01}, "O7": {"Vzz_1e21_V_per_m2": 6.65, "asymmetry": 0.91, "isotope": "17O", "quadrupole_coupling_size_MHz": 4.12, "highest_NQR_line_MHz": 1.1}, "O8": {"Vzz_1e21_V_per_m2": 5.82, "asymmetry": 0.05, "isotope": "17O", "quadrupole_coupling_size_MHz": 3.6, "highest_NQR_line_MHz": 1.08}, "O9": {"Vzz_1e21_V_per_m2": 6.55, "asymmetry": 0.96, "isotope": "17O", "quadrupole_coupling_size_MHz": 4.05, "highest_NQR_line_MHz": 1.08}, "O10": {"Vzz_1e21_V_per_m2": 7.43, "asymmetry": 0.79, "isotope": "17O", "quadrupole_coupling_size_MHz": 4.6, "highest_NQR_line_MHz": 1.26}, "O11": {"Vzz_1e21_V_per_m2": 6.67, "asymmetry": 0.84, "isotope": "17O", "quadrupole_coupling_size_MHz": 4.13, "highest_NQR_line_MHz": 1.12}, "O12": {"Vzz_1e21_V_per_m2": 6.12, "asymmetry": 0.05, "isotope": "17O", "quadrupole_coupling_size_MHz": 3.79, "highest_NQR_line_MHz": 1.14}, "O13": {"Vzz_1e21_V_per_m2": -1.41, "asymmetry": 0.48, "isotope": "17O", "quadrupole_coupling_size_MHz": 0.875, "highest_NQR_line_MHz": 0.252}, "O14": {"Vzz_1e21_V_per_m2": -6.7, "asymmetry": 0.99, "isotope": "17O", "quadrupole_coupling_size_MHz": 4.15, "highest_NQR_line_MHz": 1.1}, "O15": {"Vzz_1e21_V_per_m2": 7.15, "asymmetry": 0.83, "isotope": "17O", "quadrupole_coupling_size_MHz": 4.43, "highest_NQR_line_MHz": 1.2}, "O16": {"Vzz_1e21_V_per_m2": -4.89, "asymmetry": 0.49, "isotope": "17O", "quadrupole_coupling_size_MHz": 3.02, "highest_NQR_line_MHz": 0.869}, "O17": {"Vzz_1e21_V_per_m2": 7.58, "asymmetry": 0.58, "isotope": "17O", "quadrupole_coupling_size_MHz": 4.69, "highest_NQR_line_MHz": 1.33}, "O18": {"Vzz_1e21_V_per_m2": -4.72, "asymmetry": 0.62, "isotope": "17O", "quadrupole_coupling_size_MHz": 2.92, "highest_NQR_line_MHz": 0.824}, "O19": {"Vzz_1e21_V_per_m2": 8.35, "asymmetry": 0.53, "isotope": "17O", "quadrupole_coupling_size_MHz": 5.17, "highest_NQR_line_MHz": 1.48}, "O20": {"Vzz_1e21_V_per_m2": 7.21, "asymmetry": 0.83, "isotope": "17O", "quadrupole_coupling_size_MHz": 4.46, "highest_NQR_line_MHz": 1.21}, "O21": {"Vzz_1e21_V_per_m2": 7.96, "asymmetry": 0.58, "isotope": "17O", "quadrupole_coupling_size_MHz": 4.93, "highest_NQR_line_MHz": 1.4}, "O22": {"Vzz_1e21_V_per_m2": -4.76, "asymmetry": 0.51, "isotope": "17O", "quadrupole_coupling_size_MHz": 2.95, "highest_NQR_line_MHz": 0.845}, "O23": {"Vzz_1e21_V_per_m2": 8.1, "asymmetry": 0.53, "isotope": "17O", "quadrupole_coupling_size_MHz": 5.01, "highest_NQR_line_MHz": 1.43}, "O24": {"Vzz_1e21_V_per_m2": 7.39, "asymmetry": 0.8, "isotope": "17O", "quadrupole_coupling_size_MHz": 4.57, "highest_NQR_line_MHz": 1.25}}}, "structure": {"cell": {"a": 10.126, "b": 5.892, "c": 19.389, "beta": 99.95}, "sites": [["Mg", "2a", 0, 0, 0], ["Mg", "2a", 0.0271, 0, 0.5907], ["Mg", "2a", 0.1508, 0, 0.4664], ["Mg", "2a", 0.2497, 0, 0.7463], ["Mg", "2a", 0.2758, 0, 0.3418], ["Mg", "2a", 0.4001, 0, 0.2169], ["Mg", "2a", 0.5268, 0, 0.0931], ["Mg", "2a", 0.7783, 0, 0.8422], ["Ga", "2a", 0.0495, 0, 0.1835], ["Ga", "2a", 0.3009, 0, 0.9371], ["Ga", "2a", 0.5017, 0, 0.4983], ["Ga", "2a", 0.5516, 0, 0.6868], ["Ga", "2a", 0.6517, 0, 0.9706], ["Ga", "2a", 0.7518, 0, 0.2516], ["Ga", "2a", 0.8002, 0, 0.433], ["Ga", "2a", 0.9022, 0, 0.7199], ["Ga", "4b", 0.0238, 0.244, 0.8421], ["Ga", "4b", 0.0258, 0.2501, 0.3416], ["Ga", "4b", 0.2751, 0.2472, 0.5904], ["Ga", "4b", 0.2747, 0.2528, 0.093], ["O", "2a", 0.0791, 0, 0.7817], ["O", "2a", 0.0852, 0, 0.2834], ["O", "2a", 0.2159, 0, 0.1511], ["O", "2a", 0.2174, 0, 0.6434], ["O", "2a", 0.3359, 0, 0.0346], ["O", "2a", 0.3372, 0, 0.5315], ["O", "2a", 0.4664, 0, 0.3998], ["O", "2a", 0.4697, 0, 0.9034], ["O", "2a", 0.5843, 0, 0.2834], ["O", "2a", 0.586, 0, 0.7851], ["O", "2a", 0.7162, 0, 0.1538], ["O", "2a", 0.7208, 0, 0.6533], ["O", "2a", 0.8268, 0, 0.0335], ["O", "2a", 0.8352, 0, 0.5338], ["O", "2a", 0.9672, 0, 0.4013], ["O", "2a", 0.9674, 0, 0.8978], ["O", "4b", 0.0969, 0.2435, 0.5315], ["O", "4b", 0.102, 0.2707, 0.0325], ["O", "4b", 0.204, 0.2414, 0.4015], ["O", "4b", 0.2045, 0.2635, 0.904], ["O", "4b", 0.348, 0.2409, 0.2832], ["O", "4b", 0.351, 0.2681, 0.7807], ["O", "4b", 0.4534, 0.2419, 0.1516], ["O", "4b", 0.4552, 0.2638, 0.6536]], "relaxed_in": "r²SCAN", "starting_structure": "a calculated one from the Materials Project"}, "ground_state": {"method": "r²SCAN", "program": "dft", "energy_above_hull_meV_per_atom": 17, "magnetic_order": "none"}, "notes_on_the_results": {"notes": ["By Löwdin's projections, Ga10's p orbital along the axis of Vzz holds 0.46 electrons, and the two across it 0.44 each on average; Ga11's p orbital along the axis of Vzz holds 0.43 electrons, and the two across it 0.45 each on average; Ga12's p orbital along the axis of Vzz holds 0.46 electrons, and the two across it 0.44 each on average. These counts move charge from anions to cations, so they compare only between sites with like neighbours, and to about 0.03 electron. In our tests an imbalance of under 0.2 electron followed the gradient poorly.", "Where the asymmetry is near 1, Vzz's sign and axis say little.", "The remaining notes are on the crystal's structure and ground state.", "The crystal lies 17 meV per atom above another structure of this formula, one from OQMD in space group P4_122."]}, "run_times": {"this_property": ["r²SCAN single point with electric field gradients (56 atoms, 100 k-points): 1.9 min on 16 vCPUs (Intel Xeon).", "r²SCAN single point (56 atoms, 100 k-points): 2.6 min on 16 vCPUs (Intel Xeon).", "Together these used 71 vCPU-minutes."]}}